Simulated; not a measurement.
{"formula": "LiSrSeBr", "space_group": "R-3m", "property": "effective masses", "method": {"name": "r²SCAN+rVV10 without spin–orbit coupling or phonons, as the bare bands' conductivity masses, averaged over each edge's carriers at 300 K", "program": "The DFT code and BoltzTraP2 26.3.1", "known_error": "In our tests against HSE06 with spin–orbit coupling, r²SCAN's mean masses were 8% off for the electrons of 12 semiconductors and 13% off for the holes of nine, which were mostly too light."}, "notes": ["A carrier's mass is the harmonic mean over directions.", "The distance to the next band is the least at one k-point, among the states within 0.1 eV of the edge.", "Spin–orbit coupling splits a degenerate valence top, and can make the holes' density-of-states mass lighter.", "Coordinates of k are in the reciprocal axes of the conventional cell.", "The remaining notes are on the crystal's structure and ground state.", "The gap in r²SCAN+rVV10 is typically 20 to 30% too narrow, by our tests."], "structure": {"cell": {"a": 4.388, "c": 40.044}, "sites": [["Li", "6c", 0, 0, 0.188], ["Sr", "6c", 0, 0, 0.4119], ["Se", "6c", 0, 0, 0.1241], ["Br", "6c", 0, 0, 0.2957]], "relaxed_in": "r²SCAN+rVV10", "starting_structure": "a calculated one from the Alexandria database"}, "values": {"electron_mass_mₑ": 0.59, "electron_masses_by_direction_mₑ": {"in the ab plane": 0.47, "along c": 1.1}, "electron_density_of_states_mass_mₑ": 1.5, "effective_density_of_conduction_states_at_300_K_per_cm3": 4.6e+19, "conduction_bottom_at": "zone-boundary point k = (0, 0.5, 1)", "distance_to_the_next_conduction_band_eV": 0.23, "hole_mass_mₑ": 2.1, "hole_masses_by_direction_mₑ": {"in the ab plane": 1.4, "along c": 46}, "hole_density_of_states_mass_mₑ": 3.7, "effective_density_of_valence_states_at_300_K_per_cm3": 1.8e+20, "valence_top_at": "Γ", "distance_to_the_next_valence_band_eV": 0.0}, "ground_state": {"method": "r²SCAN+rVV10", "program": "dft", "energy_above_hull_meV_per_atom": 60, "magnetic_order": "none"}, "notes_on_the_results": {"notes": ["Two bands meet at the valence top, to within 5 meV."]}, "run_times": {"this_property": ["r²SCAN+rVV10 single point with band energies (8 atoms, 49 k-points, bands at 30 k-points): 17 s on 4 vCPUs (Intel Xeon).", "r²SCAN+rVV10 single point with band energies, 5 runs (8 atoms, 49 k-points): from 7 s (bands at 259 k-points) to 19 s (bands at 320 k-points) on 16 vCPUs (Intel Xeon), summing to 57 s.", "BoltzTraP2, band interpolation and Boltzmann transport (8 atoms, 7 bands, 648 irreducible k-points): 22 s on 4 vCPUs (AMD EPYC).", "Together these used 18 vCPU-minutes."]}}